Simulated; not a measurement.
{"material": "amorphous SiO₂/largely crystalline HfO₂ with an oxide layer of Ca, at 3.6×10¹⁴ cations/cm²", "family": "thinner and thicker dipole layers between amorphous silica and largely crystalline hafnia", "design": {"dopant": "Ca", "codopant": null, "share": 50, "cations": 4}, "added_cations_1e14_per_cm2": {"Ca": 3.63}, "method": "Learned potentials made this structure. NEP89 quenched the two films, and PET-MAD relaxed them, and then, with every mass set to 25 u, melted the middle of the stack at 5000 K, held it at 3200 K for 4.5 ps, cooled it to 1400 K in 9 ps and then to 100 K, and relaxed it. r²SCAN at 500 eV (PAW, Γ point, dipole correction) then relaxed it for up to 12 steps, towards 0.12 eV/Å. Atoms tagged 0 stayed where the potentials put them, and those tagged 2 moved as one body. The undoped stacks' and crystalline oxides' values were calculated beforehand in the DFT code, with the same PAW files. A threshold shift is the vacuum step of a blank, which is the same stack with a layer of HfO₂, less this stack's. The blank's layer has as many cations as this one. What HSE06 adds to the blank is taken from a blank with eight. No cell was tested for whether bonds still join the silica to the hafnia.", "check_against_measurements": "At this dose the method failed its check. With La, Al and Y, mean shifts from the blank were 0.165 V off, where predicting no shift gives 0.166, though the three came out in the measured order. From the stack with no layer, which wasn't the check's zero, they were 0.05 V off. The measured values were interpolated or scaled from other doses, and the other elements and quantities are unchecked at this one. No measured shift was compared for Ca.", "limits": "There is no silicon channel, gate metal or fixed charge, and the layer was put at the interface by hand. The potentials have no explicit long-range electrostatics. PET-MAD's energies favour large dipoles more than r²SCAN's do, so it probably exaggerates differences between layers. The slab's free faces can set its gap. The melt's height is fixed by an assumed volume for each oxide, which the added thickness mostly repeats.", "note": "This is one small glass. Its step scatters from glass to glass by 0.6 to 1.2 V, depending on the layer, so only the mean of many is a prediction. A state's shares are as the DFT code divides it among the atoms, and another division would give other shares.", "zero_of_the_shifts": "The blank only adds HfO₂ to HfO₂, which should shift nothing, yet its vacuum step lies 0.21 ± 0.05 V from that of the stack with no layer, for an unknown cause. So the zero of these shifts is unsure by about that much, and those from the blank were mostly more negative than the measured ones.", "threshold_shift_of_all_cells_V": {"mean": -0.455, "standard_error": 0.08, "cells": 128, "mean_from_the_stack_with_no_layer": -0.241}, "r2SCAN": {"vacuum_step_hafnia_less_silica_eV": -0.802, "slab_gap_eV": 4.146, "highest_filled_state_shares": {"Si": 0.0, "O": 0.95, "Hf": 0.05, "Ca": 0.0}, "lowest_empty_state_shares": {"Si": 0.0, "O": 0.4, "Hf": 0.6, "Ca": 0.0}, "threshold_shift_V": -1.362, "largest_force_left_eV_per_angstrom": 0.104, "dopants": {"Ca": {"effective_coordination_number": 4.27, "oxygen_bond_angstrom": 2.31, "share_of_its_oxygens_on_Si": 0.62, "share_of_its_oxygens_on_Hf": 0.46}}, "Si_O_Si_bridges": 44, "oxygens_on_one_Si": 8, "O_O_bonds": 0}, "structure_from_the_learned_potentials": {"cell_angstrom": [10.5, 10.5, 28.0], "elements": "Si Si O O Si O Si O O O O O Si O O O Si O O O O Si O O Si O O O O O Si O O O O O O Si O O Si O O O Si O O O O O O Si O Si O O O Si O Si Si O Si Si Si Si Si O Si O Si O O O O Hf O Hf O O Hf O O Hf Hf Hf O Hf Hf O Hf O O O O O O O O Hf Hf O O O Hf Hf O Hf O O O O O Hf O O Hf Hf O O O Hf O O O O O Hf O O O Hf Hf O O O O Hf Hf Hf O O O O Ca O O Ca Ca O O Ca", "tags": "11101100101010010100111100111001100011101110011100100000011110100000011022212222111112112111122221212221221222112112221111211121112221221121212111111111", "positions_angstrom": [[8.918, 6.707, 12.798], [0.351, 4.412, 11.925], [9.619, 7.642, 10.163], [8.092, 8.083, 7.967], [0.182, 2.824, 9.317], [5.212, 7.684, 12.807], [3.524, 4.917, 7.992], [3.116, 3.634, 7.048], [2.948, 0.689, 10.848], [4.098, 6.416, 5.501], [5.345, 2.376, 12.366], [0.769, 2.7, 6.072], [2.035, 10.264, 11.927], [2.774, 8.664, 6.471], [2.64, 6.227, 7.634], [7.891, 1.602, 9.568], [5.498, 5.743, 6.133], [0.344, 4.153, 10.27], [1.29, 6.825, 5.545], [4.812, 10.078, 6.065], [4.972, 9.554, 10.703], [4.352, 5.787, 10.642], [10.297, 5.874, 12.474], [9.292, 8.452, 16.495], [6.309, 0.128, 6.259], [5.06, 5.32, 7.64], [3.048, 9.11, 12.46], [3.607, 7.229, 10.781], [3.53, 4.737, 9.62], [6.863, 2.955, 7.702], [2.055, 2.389, 7.028], [5.142, 1.576, 9.57], [1.484, 0.709, 13.082], [10.346, 6.828, 7.886], [1.585, 2.335, 8.586], [8.13, 5.674, 8.98], [7.934, 1.587, 12.049], [8.773, 1.091, 10.776], [7.424, 3.518, 13.54], [6.619, 6.899, 6.077], [9.008, 3.101, 13.91], [10.245, 1.647, 10.351], [5.834, 6.052, 10.064], [3.594, 10.123, 8.5], [2.75, 7.057, 6.24], [7.824, 6.166, 11.704], [7.083, 3.843, 10.866], [8.82, 10.002, 10.823], [6.418, 1.572, 5.5], [9.166, 7.465, 5.645], [9.367, 4.239, 14.985], [3.431, 10.082, 6.894], [10.021, 4.987, 6.134], [7.791, 7.989, 6.36], [2.642, 0.963, 6.53], [6.151, 4.342, 5.526], [6.517, 0.387, 7.844], [4.348, 8.417, 11.721], [0.86, 9.439, 11.153], [4.218, 0.224, 9.87], [6.833, 2.796, 12.172], [9.66, 3.036, 8.055], [7.264, 5.38, 10.372], [9.029, 7.041, 8.806], [10.364, 6.546, 6.275], [6.956, 3.012, 6.069], [6.589, 1.735, 8.73], [8.534, 3.008, 5.673], [9.867, 3.431, 6.48], [1.83, 4.306, 12.484], [9.861, 8.854, 11.2], [7.341, 9.453, 5.806], [6.112, 7.425, 22.494], [8.504, 9.174, 20.487], [3.304, 0.424, 22.442], [3.719, 6.864, 16.564], [5.783, 2.175, 20.683], [9.921, 0.421, 20.972], [6.111, 0.425, 22.494], [3.254, 9.176, 20.485], [7.642, 7.323, 16.11], [8.114, 2.835, 17.596], [0.131, 3.978, 18.808], [0.619, 1.956, 18.427], [9.456, 4.197, 16.925], [7.255, 9.174, 22.072], [0.293, 5.9, 16.884], [6.49, 2.001, 18.321], [4.67, 7.425, 20.968], [6.548, 8.888, 16.211], [0.828, 8.06, 16.468], [10.034, 0.349, 18.838], [9.445, 8.241, 12.642], [5.783, 5.674, 20.682], [3.254, 2.176, 20.485], [0.862, 0.422, 22.498], [3.254, 5.678, 20.485], [4.007, 5.577, 14.958], [8.552, 3.926, 22.446], [6.412, 5.803, 18.513], [2.007, 5.672, 22.072], [6.111, 3.926, 22.496], [0.532, 9.173, 20.684], [4.069, 9.109, 16.837], [7.257, 5.674, 22.073], [2.007, 2.172, 22.072], [8.099, 6.671, 14.208], [7.256, 2.174, 22.073], [0.862, 3.923, 22.5], [3.302, 3.925, 22.44], [10.174, 7.551, 18.902], [0.359, 2.516, 16.57], [8.504, 2.176, 20.488], [0.893, 1.15, 14.995], [7.338, 0.024, 18.296], [3.304, 7.425, 22.444], [9.919, 7.422, 20.973], [4.671, 3.926, 20.968], [2.172, 7.426, 15.229], [8.059, 5.598, 17.31], [5.667, 3.938, 18.79], [1.334, 5.876, 18.56], [0.532, 5.673, 20.686], [5.787, 6.301, 16.617], [2.122, 7.614, 17.89], [7.372, 7.778, 18.411], [0.531, 2.173, 20.687], [3.648, 0.588, 16.946], [2.964, 5.218, 17.548], [2.36, 1.276, 18.205], [0.863, 7.422, 22.497], [2.008, 9.171, 22.071], [9.92, 3.922, 20.973], [1.065, 10.037, 16.082], [8.553, 7.425, 22.447], [8.553, 0.423, 22.445], [4.878, 0.375, 18.779], [5.75, 9.103, 18.072], [4.671, 0.426, 20.969], [8.897, 9.157, 18.412], [5.782, 9.176, 20.682], [5.204, 1.925, 16.793], [8.504, 5.677, 20.487], [2.796, 1.709, 15.463], [3.441, 2.988, 11.597], [9.503, 1.662, 14.431], [4.9, 7.275, 18.801], [5.905, 5.734, 13.616], [2.667, 6.303, 13.306], [4.392, 5.05, 12.048], [9.821, 3.344, 12.517], [3.849, 3.66, 16.094]]}, "structure_after_r2SCAN": {"cell_angstrom": [10.5, 10.5, 28.0], "elements": "Si Si O O Si O Si O O O O O Si O O O Si O O O O Si O O Si O O O O O Si O O O O O O Si O O Si O O O Si O O O O O O Si O Si O O O Si O Si Si O Si Si Si Si Si O Si O Si O O O O Hf O Hf O O Hf O O Hf Hf Hf O Hf Hf O Hf O O O O O O O O Hf Hf O O O Hf Hf O Hf O O O O O Hf O O Hf Hf O O O Hf O O O O O Hf O O O Hf Hf O O O O Hf Hf Hf O O O O Ca O O Ca Ca O O Ca", "tags": "11101100101010010100111100111001100011101110011100100000011110100000011022212222111112112111122221212221221222112112221111211121112221221121212111111111", "positions_angstrom": [[9.07, 6.758, 12.711], [0.452, 4.465, 11.855], [9.667, 7.68, 10.124], [8.092, 8.083, 7.967], [0.204, 2.855, 9.306], [5.317, 7.718, 12.754], [3.524, 4.917, 7.992], [3.116, 3.634, 7.048], [3.02, 0.714, 10.813], [4.098, 6.416, 5.501], [5.49, 2.39, 12.489], [0.769, 2.7, 6.072], [2.126, 10.292, 11.883], [2.774, 8.664, 6.471], [2.64, 6.227, 7.634], [7.867, 1.64, 9.602], [5.498, 5.743, 6.133], [0.423, 4.206, 10.206], [1.29, 6.825, 5.545], [4.812, 10.078, 6.065], [5.026, 9.542, 10.643], [4.392, 5.742, 10.651], [10.452, 5.962, 12.351], [9.727, 8.566, 16.382], [6.309, 0.128, 6.259], [5.06, 5.32, 7.64], [3.111, 9.112, 12.401], [3.669, 7.2, 10.776], [3.552, 4.728, 9.618], [6.863, 2.955, 7.702], [2.055, 2.389, 7.028], [5.153, 1.591, 9.559], [1.686, 0.792, 13.032], [10.346, 6.828, 7.886], [1.585, 2.335, 8.586], [8.13, 5.674, 8.98], [8.039, 1.568, 12.097], [8.801, 1.118, 10.767], [7.619, 3.503, 13.649], [6.619, 6.899, 6.077], [9.247, 3.178, 13.908], [10.257, 1.699, 10.347], [5.878, 5.992, 10.08], [3.594, 10.123, 8.5], [2.75, 7.057, 6.24], [7.918, 6.219, 11.674], [7.186, 3.861, 10.983], [8.864, 10.029, 10.733], [6.418, 1.572, 5.5], [9.166, 7.465, 5.645], [9.714, 4.364, 14.891], [3.431, 10.082, 6.894], [10.021, 4.987, 6.134], [7.791, 7.989, 6.36], [2.642, 0.963, 6.53], [6.151, 4.342, 5.526], [6.517, 0.387, 7.844], [4.412, 8.41, 11.676], [0.912, 9.526, 11.115], [4.26, 0.224, 9.842], [6.979, 2.8, 12.291], [9.66, 3.036, 8.055], [7.322, 5.369, 10.402], [9.029, 7.041, 8.806], [10.364, 6.546, 6.275], [6.956, 3.012, 6.069], [6.589, 1.735, 8.73], [8.534, 3.008, 5.673], [9.867, 3.431, 6.48], [1.901, 4.297, 12.476], [9.925, 8.912, 11.132], [7.341, 9.453, 5.806], [6.697, 7.565, 22.386], [9.09, 9.314, 20.379], [3.89, 0.564, 22.334], [4.139, 7.011, 16.485], [6.368, 2.315, 20.575], [10.506, 0.561, 20.864], [6.697, 0.565, 22.387], [3.84, 9.316, 20.377], [8.061, 7.465, 16.02], [8.565, 2.987, 17.5], [0.604, 4.114, 18.715], [1.118, 2.108, 18.328], [9.907, 4.348, 16.828], [7.841, 9.314, 21.964], [0.761, 6.008, 16.798], [6.941, 2.136, 18.186], [5.255, 7.565, 20.86], [6.995, 9.045, 16.137], [1.253, 8.199, 16.488], [10.582, 0.468, 18.724], [9.536, 8.31, 12.58], [6.368, 5.814, 20.574], [3.839, 2.316, 20.377], [1.448, 0.561, 22.39], [3.839, 5.818, 20.378], [4.299, 5.647, 14.925], [9.138, 4.065, 22.338], [6.861, 5.932, 18.381], [2.593, 5.812, 21.965], [6.697, 4.066, 22.388], [1.118, 9.313, 20.577], [4.515, 9.239, 16.751], [7.842, 5.814, 21.965], [2.592, 2.312, 21.965], [8.318, 6.693, 14.142], [7.842, 2.313, 21.965], [1.447, 4.062, 22.393], [3.888, 4.064, 22.333], [10.716, 7.737, 18.758], [0.805, 2.691, 16.475], [9.089, 2.316, 20.38], [1.256, 1.272, 14.975], [7.819, 0.18, 18.212], [3.889, 7.565, 22.336], [10.505, 7.562, 20.865], [5.256, 4.065, 20.86], [2.55, 7.583, 15.19], [8.502, 5.743, 17.209], [6.117, 4.067, 18.678], [1.82, 5.982, 18.476], [1.117, 5.812, 20.578], [6.202, 6.441, 16.486], [2.624, 7.716, 17.831], [7.848, 7.92, 18.306], [1.117, 2.313, 20.58], [4.119, 0.727, 16.799], [3.439, 5.34, 17.502], [2.91, 1.621, 18.032], [1.449, 7.562, 22.39], [2.594, 9.311, 21.964], [10.505, 4.062, 20.866], [1.481, 10.192, 16.094], [9.138, 7.565, 22.339], [9.138, 0.563, 22.337], [5.351, 0.528, 18.657], [6.209, 9.249, 17.986], [5.257, 0.566, 20.862], [9.352, 9.322, 18.304], [6.367, 9.315, 20.574], [5.669, 2.048, 16.641], [9.089, 5.816, 20.38], [3.199, 1.8, 15.304], [3.541, 2.914, 11.787], [9.839, 1.777, 14.417], [5.394, 7.418, 18.702], [6.11, 5.816, 13.578], [2.83, 6.268, 13.351], [4.464, 5.033, 12.072], [9.858, 3.452, 12.423], [4.208, 3.761, 16.093]]}, "run_times": ["melt and quench of 2 cells with the learned potential PET-MAD, 64 runs (152 atoms): 1,801 to 5,402 s each on 4 vCPUs (AMD EPYC, Intel Xeon).", "r²SCAN relaxation, 128 runs (152 atoms): 85 to 883 s each on 16 vCPUs (AMD EPYC, Intel Xeon).", "HSE06 single point, 4 runs (152 atoms): 352 to 643 s each on 16 vCPUs (AMD EPYC, Intel Xeon)."]}